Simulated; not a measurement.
{"formula": "MgMn2Si4O12", "space_group": "C2", "property": "band gap and magnetic moments under pressure", "method": {"name": "r²SCAN+U (U = 1.7 eV on Mn), from cells of slightly less and more volume with the shape and atoms relaxed, at 0 K", "program": "dft", "known_error": "In our tests of r²SCAN on nine mostly stiff crystals without moments, the gap's dE/d ln V was on average 1.0 eV from the measured one and its dE/dP 7 meV per GPa, though a soft crystal's error per GPa can be many times that, and those tests say nothing of a magnet's slopes."}, "notes": ["The remaining notes are on the crystal's structure and ground state.", "In our tests on oxides, the gap in r²SCAN with a U missed measured ones by 0.5 eV on average, and was about as often too wide as too narrow.", "r²SCAN+U can choose the wrong magnetic order, or give one to a crystal that really has none."], "caution": "The crystal's structure or ground state is in some doubt; see the notes after the results.", "values": {"gap_slope_with_pressure_meV_per_GPa": 12.5, "gap_slope_with_log_volume_eV": -1.72, "least_direct_gap_slope_with_log_volume_eV": -1.33, "log_moment_slope_with_log_volume": 0.21, "hydrostatic_bulk_modulus_GPa": 137}, "structure": {"cell": {"a": 9.511, "b": 8.487, "c": 5.39, "beta": 108.12}, "sites": [["Mg", "2a", 0, -0.0006, 0], ["Mn", "2a", 0, 0.3727, 0], ["Mn", "2b", 0, 0.1908, 0.5], ["Si", "4c", 0.1986, 0.6876, 0.9718], ["Si", "4c", 0.2007, 0.8644, 0.4788], ["O", "4c", 0.1197, 0.1887, 0.9275], ["O", "4c", 0.1215, 0.0347, 0.4082], ["O", "4c", 0.1213, 0.3521, 0.4207], ["O", "4c", 0.1379, 0.7788, 0.6935], ["O", "4c", 0.1392, 0.7923, 0.1771], ["O", "4c", 0.1436, 0.5108, 0.9632]], "relaxed_in": "r²SCAN+U (U = 1.7 eV on Mn)", "starting_structure": "a calculated one from the Materials Project"}, "ground_state": {"method": "r²SCAN+U", "program": "dft", "energy_above_hull_meV_per_atom": 59, "band_gap_eV": 1.38, "magnetic_order": "ferrimagnetic"}, "notes_on_the_results": {"notes": ["With 2% less and more volume (steps of 0.02 in ln V), and the shape and atoms relaxed, in the same magnetic order, the pressure changes by +2.82 and −2.67 GPa, which is a bulk modulus of 137 GPa. Each 1% of volume changes a by 0.33%, b by 0.39% and c by 0.31%, and the angles too.", "The r²SCAN+U gap changes by +31 meV when squeezed and by −37 meV when stretched, so dE/d ln V is −1.72 eV and dE/dP is 12.5 meV per GPa.", "The least direct gap changes by +23 meV when squeezed and by −31 meV when stretched, so its dE/d ln V is −1.33 eV and its dE/dP is 9.7 meV per GPa.", "The integral of the spin density's size, which is 0.44 μB per atom, changes by −0.41% when squeezed and by +0.45% when stretched, so d ln m/d ln V is 0.21.", "The remaining notes are on the crystal's structure and ground state.", "Learned potentials relaxed some other structures of this formula and put them higher, and DFT didn't calculate them, so one may still be lower.", "In rougher runs, whose k-points may differ, another magnetic order lies only 2.3 meV per Mn above the one that is given, and has a gap in r²SCAN+U that is about 0.5 eV wider."]}, "run_times": {"this_property": ["r²SCAN+U relaxation in a fixed cell, 9 runs (19 atoms, 196 k-points, spin-polarised): from 46 s (4 steps) to 68 s (6 steps) on 16 vCPUs (AMD EPYC), summing to 8.4 min.", "r²SCAN+U single point with band energies, 3 runs (19 atoms, 196 k-points, spin-polarised): from 25 s (bands at 59 k-points) to 30 s (bands at 38 k-points) on 16 vCPUs (AMD EPYC), summing to 84 s.", "Together these used 2.6 vCPU-hours."]}}